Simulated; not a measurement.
{"formula": "CsScH2As2O8", "space_group": "P-1", "property": "electric field gradients and quadrupole couplings", "method": {"name": "r²SCAN", "program": "dft", "known_error": "In our tests on 74 crystals, 83 quadrupole couplings of various elements lay typically 10% from the measured ones, and within 25% four times in five, though small ones can be far off."}, "notes": ["The gradients are for atoms at rest. Vzz is the tensor's principal value of largest size. A coupling is the size of eQVzz/h, for the isotope's tabulated quadrupole moment Q (Stone, IAEA, INDC(NDS)-0833, 2021). A site's number counts its element's sites in the structure's order.", "Our tests had no ²H. Where water or a CH₃, NH₃ or NH₄ group turns, a measured coupling is an average, and can be far smaller.", "The remaining notes are on the crystal's structure and ground state.", "The gap in r²SCAN is typically 20 to 30% too narrow, by our tests."], "caution": "Some of these results are doubtful; see the notes after them.", "structure": {"cell": {"a": 7.513, "b": 9.413, "c": 10.084, "alpha": 65.41, "beta": 70.81, "gamma": 70.26}, "sites": [["Cs", "1a", 0, 0, 0], ["Cs", "2i", 0.1252, 0.1652, 0.5273], ["Sc", "1h", 0.5, 0.5, 0.5], ["Sc", "2i", 0.2952, 0.278, 0.0557], ["H", "2i", 0.1036, 0.7353, 0.7444], ["H", "2i", 0.2252, 0.5529, 0.2884], ["H", "2i", 0.4235, 0.9554, 0.7724], ["As", "2i", 0.0455, 0.4445, 0.7807], ["As", "2i", 0.4077, 0.649, 0.7845], ["As", "2i", 0.4184, 0.8775, 0.2327], ["O", "2i", 0.0658, 0.3692, 0.2145], ["O", "2i", 0.0957, 0.307, 0.9411], ["O", "2i", 0.1035, 0.63, 0.2616], ["O", "2i", 0.2091, 0.7903, 0.7174], ["O", "2i", 0.2403, 0.4565, 0.6404], ["O", "2i", 0.2429, 0.0485, 0.2071], ["O", "2i", 0.3248, 0.5104, 0.9396], ["O", "2i", 0.3502, 0.7357, 0.3933], ["O", "2i", 0.3856, 0.0743, 0.7506], ["O", "2i", 0.4374, 0.4248, 0.3482], ["O", "2i", 0.4803, 0.8187, 0.0854], ["O", "2i", 0.4886, 0.2359, 0.1885]], "relaxed_in": "r²SCAN", "starting_structure": "a measured one from the Crystallography Open Database"}, "values": {"sites": {"Cs1": {"Vzz_1e21_V_per_m2": -14.2, "asymmetry": 0.43, "isotope": "133Cs", "quadrupole_coupling_size_MHz": 1.18, "highest_NQR_line_MHz": 0.247}, "Cs2": {"Vzz_1e21_V_per_m2": -4.56, "asymmetry": 0.53, "isotope": "133Cs", "quadrupole_coupling_size_MHz": 0.378, "highest_NQR_line_MHz": 0.079}, "Sc1": {"Vzz_1e21_V_per_m2": 1.92, "asymmetry": 0.45, "isotope": "45Sc", "quadrupole_coupling_size_MHz": 10.2, "highest_NQR_line_MHz": 2.14}, "Sc2": {"Vzz_1e21_V_per_m2": 0.91, "asymmetry": 0.69, "isotope": "45Sc", "quadrupole_coupling_size_MHz": 4.84, "highest_NQR_line_MHz": 0.986}, "H1": {"Vzz_1e21_V_per_m2": 2.98, "asymmetry": 0.15, "isotope": "2H", "quadrupole_coupling_size_MHz": 0.206, "highest_NQR_line_MHz": 0.162}, "H2": {"Vzz_1e21_V_per_m2": 3.04, "asymmetry": 0.11, "isotope": "2H", "quadrupole_coupling_size_MHz": 0.21, "highest_NQR_line_MHz": 0.163}, "H3": {"Vzz_1e21_V_per_m2": 2.7, "asymmetry": 0.18, "isotope": "2H", "quadrupole_coupling_size_MHz": 0.186, "highest_NQR_line_MHz": 0.148}, "As1": {"Vzz_1e21_V_per_m2": 7.16, "asymmetry": 0.45, "Vzz_axis": "towards a neighbouring O", "isotope": "75As", "quadrupole_coupling_size_MHz": 53.8, "highest_NQR_line_MHz": 27.8}, "As2": {"Vzz_1e21_V_per_m2": 7.0, "asymmetry": 0.32, "Vzz_axis": "towards a neighbouring O", "isotope": "75As", "quadrupole_coupling_size_MHz": 52.6, "highest_NQR_line_MHz": 26.8}, "As3": {"Vzz_1e21_V_per_m2": 8.82, "asymmetry": 0.25, "Vzz_axis": "at 76° to its shortest bond (to O)", "isotope": "75As", "quadrupole_coupling_size_MHz": 66.3, "highest_NQR_line_MHz": 33.5}, "O1": {"Vzz_1e21_V_per_m2": 12.9, "asymmetry": 0.16, "isotope": "17O", "quadrupole_coupling_size_MHz": 7.98, "highest_NQR_line_MHz": 2.38}, "O2": {"Vzz_1e21_V_per_m2": 13.4, "asymmetry": 0.12, "isotope": "17O", "quadrupole_coupling_size_MHz": 8.3, "highest_NQR_line_MHz": 2.48}, "O3": {"Vzz_1e21_V_per_m2": 13.0, "asymmetry": 0.99, "isotope": "17O", "quadrupole_coupling_size_MHz": 8.07, "highest_NQR_line_MHz": 2.14}, "O4": {"Vzz_1e21_V_per_m2": -13.0, "asymmetry": 0.87, "isotope": "17O", "quadrupole_coupling_size_MHz": 8.07, "highest_NQR_line_MHz": 2.18}, "O5": {"Vzz_1e21_V_per_m2": 12.8, "asymmetry": 0.09, "isotope": "17O", "quadrupole_coupling_size_MHz": 7.94, "highest_NQR_line_MHz": 2.38}, "O6": {"Vzz_1e21_V_per_m2": 12.7, "asymmetry": 0.15, "isotope": "17O", "quadrupole_coupling_size_MHz": 7.85, "highest_NQR_line_MHz": 2.34}, "O7": {"Vzz_1e21_V_per_m2": 13.4, "asymmetry": 0.09, "isotope": "17O", "quadrupole_coupling_size_MHz": 8.32, "highest_NQR_line_MHz": 2.49}, "O8": {"Vzz_1e21_V_per_m2": 13.3, "asymmetry": 0.16, "isotope": "17O", "quadrupole_coupling_size_MHz": 8.24, "highest_NQR_line_MHz": 2.46}, "O9": {"Vzz_1e21_V_per_m2": -12.4, "asymmetry": 0.93, "isotope": "17O", "quadrupole_coupling_size_MHz": 7.65, "highest_NQR_line_MHz": 2.05}, "O10": {"Vzz_1e21_V_per_m2": 12.8, "asymmetry": 0.29, "isotope": "17O", "quadrupole_coupling_size_MHz": 7.94, "highest_NQR_line_MHz": 2.34}, "O11": {"Vzz_1e21_V_per_m2": 13.1, "asymmetry": 0.11, "isotope": "17O", "quadrupole_coupling_size_MHz": 8.11, "highest_NQR_line_MHz": 2.43}, "O12": {"Vzz_1e21_V_per_m2": 12.7, "asymmetry": 0.24, "isotope": "17O", "quadrupole_coupling_size_MHz": 7.85, "highest_NQR_line_MHz": 2.33}}}, "ground_state": {"method": "r²SCAN", "program": "dft", "energy_above_hull_meV_per_atom": 0, "magnetic_order": "none"}, "notes_on_the_results": {"notes": ["By Löwdin's projections, As1's p orbital along the axis of Vzz holds 0.66 electrons, and the two across it 0.66 each on average; As2's p orbital along the axis of Vzz holds 0.66 electrons, and the two across it 0.66 each on average; As3's p orbital along the axis of Vzz holds 0.66 electrons, and the two across it 0.66 each on average. These counts move charge from anions to cations, so they compare only between sites with like neighbours, and to about 0.03 electron. In our tests an imbalance of under 0.2 electron followed the gradient poorly.", "Where the asymmetry is near 1, Vzz's sign and axis say little."]}, "run_times": {"this_property": ["r²SCAN single point with electric field gradients (42 atoms, 80 k-points): 32 s on 16 vCPUs (AMD EPYC).", "r²SCAN single point (42 atoms, 80 k-points): 46 s on 16 vCPUs (AMD EPYC).", "Together these used 21 vCPU-minutes."]}}